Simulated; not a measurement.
{"property": "core-level binding energies and their shifts (XPS)", "surface": "Ru(0001), with a full layer of H in fcc hollows", "species": "Hf(OMe)4 (tetramethoxohafnium), adsorbed whole. No atom of it is within bonding distance of the surface, and it has no ordinary hydrogen bond.", "structure_from": "r²SCAN+rVV10 in our DFT code relaxed it, after a search with a learned potential. It's the lowest structure found in which the adsorbate stays whole, and its reactions, which may lead lower, weren't searched for. In that functional it lies at -0.81 eV from the clean slab and the free adsorbate.", "series": ["Core levels after adsorption of compounds of Hf on Ru(0001), with a full layer of H in fcc hollows, changing the ligands", "Core levels after adsorption of Hf(OMe)4 on Ru(0001), changing how the surface is ended"], "slab": "The slab was cut from the bulk crystal, with 4 atomic layers. The lowest 2 are held at the bulk's places. Here its cell has 64 Ru, 28 H, Hf, 4 C and 4 O in all, on 1.01 nm², which makes 0.99 of the added species per nm².", "definition": "A binding energy is the energy that takes one electron out of that atom's core shell, with the other electrons relaxed and the nuclei held, as in the main line of an X-ray photoelectron spectrum (XPS). It counts from the Fermi level. For a shift from a gas, the clean face's work function is added. A shift is this line less the other, so that a positive one is a higher binding energy. Its initial-state part is the change in the depth of the shell's Kohn–Sham level without a hole, and its final-state part is the rest, which is negative where the hole is better screened. Satellites, multiplets and vibrations are left out.", "method": "Plane-wave PAW DFT in VASP 6.6.1, in r²SCAN, RPBE and PBEsol, all on that one structure, with a cutoff of 450 eV, real-space projectors, Gaussian smearing of 0.15 eV, a shifted 3×3 mesh, and the Coulomb kernel cut off across the vacuum. The PAW files are Ru, H, Hf_sv_GW, C and O. Each energy is the difference of two self-consistent total energies, with and without the hole (ΔSCF). The hole is spherical and has no spin, and the rest of the core is frozen. The runs have no spin. The electron goes to the Fermi level. Our own classical correction, for a charge and its mirror image with the calculated dipole, takes out the repulsion of the hole's periodic images. Charges are Bader's, from critic2, and count the hole's own. They're only a rough guide to a shift, since a hole makes its atom's basin swell, and the border between two atoms of one element moves easily. So a species' gain of Bader electrons overstates what the hole draws from the slab, most of all where its atom is bonded to the surface. A bond here is a distance within about 0.4 Å of the sum of two covalent radii.", "scale": "The calculation gives only differences, so each functional is made to match one measured line of each element, which no shift depends on: Hf 4f7/2 at 14.2 eV from the Fermi level in hafnium (as given by the X-Ray Data Booklet); O 1s at 539.9 eV in H2O gas (as given by Ozaki et al., 2016); C 1s at 290.84 eV in CH4 gas (as given by Wang and Chong, 2025); Ru 3d5/2 at 280 eV from the Fermi level in ruthenium (as given by the X-Ray Data Booklet).", "known_errors": "Our lab check was on faces of metals, clean and with atoms or small molecules. r²SCAN missed 19 measured shifts of the substrate's own top atoms by 0.07 eV on average, or 20% of their mean size (RPBE by 0.06 eV and PBEsol by 0.06 eV), and by 0.1 at most, and had the right sign in 15 of the 15 of 0.2 eV or more. It missed 34 binding energies by 0.20 eV on average, or 0.05% (RPBE by 0.26 eV and PBEsol by 0.27 eV), and by 0.7 at most. In a change of those from one species or surface to another it missed by 0.29 eV, or 23% of the changes' mean size. That met our own marks. It had no case like this one, with such a species on this sort of substrate, so these values' errors may be larger. A transition metal's own line in a compound is less sure: r²SCAN missed 6 measured shifts of Ti, Cr, Fe and Co between gases by 0.45 eV on average, or 18% (HSE06 by 0.30 eV). The scale of Hf is set in a metallic crystal, and carries over to other materials less well. On such scales r²SCAN's binding energies of gases were off from measurements by -0.1 to +0.1 eV for Sn, -1.2 to -0.3 eV for Ti, -1.1 to -0.3 eV for Cr, +0.3 to +0.4 eV for Fe and +0.2 to +0.9 eV for Co (at most 0.3%), and no other element was tested. A distance between such a line and another element's has that error too, and shifts between like compounds should be surer. On the molecules by which we chose the PAW files, r²SCAN's shifts differed on average from those of all-electron PySCF, whose whole core relaxes, by 0.04 eV for Hf (2%; 3 molecules; 0.25 eV in the final-state part alone), 0.03 eV for O (2%; 8 molecules; 0.05 eV in the final-state part alone), 0.05 eV for C (1%; 10 molecules; 0.03 eV in the final-state part alone) and 0.34 eV for Ru (5%; 3 molecules; 0.07 eV in the final-state part alone). In tests on Al, Cu or Ru, a line moved by 0.02 eV on average and 0.07 at most with the holes twice as far apart, at the same coverage (6 holes, in PBEsol); by 0.01 eV on average and 0.02 at most with a finer k-mesh (6 holes, in PBEsol); by 0.04 eV on average and 0.14 at most with a cutoff of 600 eV and exact projectors (6 holes, in r²SCAN). At the top of a tall species the holes' distance moved one by 0.11 eV. No thicker slab of a metal was tested. No shift of a surface species from a free molecule was checked against measurements, and such a one also has the error of the face's vacuum level. The lines are for this coverage, and include the field of the species in the other cells. In three PBEsol tests outside metals, a quarter of the coverage moved a line by 0.14 to 0.37 eV, or 14 to 27% of the species' change to the vacuum level. A line also depends on its structure: bonds 0.02 Å shorter moved one molecule's Hf 4f by 0.22 eV.", "substrate": {"about": "Its own lines are of a hole in a supercell of 96 atoms of the bulk crystal, at the slab's calculated lattice. The scales' crystals have lattices of their own, so even a pure metal's line can differ a little from the one that sets its scale.", "binding_energy_eV": {"Ru 3d5/2": {"r²SCAN": 279.99, "RPBE": 280.0, "PBEsol": 279.99}}, "clean_face's_work_function_eV": {"r²SCAN": 5.0, "RPBE": 4.84, "PBEsol": 5.03}, "work_function_with_the_species_in_r²SCAN_eV": 4.1}, "lines": [{"line": "Hf 4f7/2", "atom": "Hf1", "which_is": "Hf in Hf(OMe)4 (which has no bond to the surface), bonded to 4 O", "atoms_like_it_with_itself": 1, "bond_lengths_ang": {"O": [1.9, 1.93, 1.93, 1.93]}, "height_over_the_clean_face's_outermost_heavy_atom_ang": 4.0, "doubt": "With a hole in every cell the work function is under 2 eV, so the species probably draws too many electrons. In one such test, putting the holes twice as far apart cut those by 30%, and the line by 0.11 eV.", "binding_energy_eV": {"r²SCAN": 16.13, "RPBE": 15.96, "PBEsol": 15.78}, "shifts": [{"from": "free Hf(OMe)4's Hf bonded to 4 O", "eV": {"r²SCAN": -0.4, "RPBE": -0.45, "PBEsol": -0.39}, "initial-state_part_in_r²SCAN_eV": 0.85, "final-state_part_in_r²SCAN_eV": -1.25}], "in_r²SCAN": {"bader_charge_without_and_with_the_hole_e": [2.57, 2.66], "species'_gain_of_bader_electrons_with_the_hole": 0.39, "correction_for_the_hole's_images_already_included_eV": -0.21}}, {"line": "O 1s", "atom": "O2", "which_is": "O in Hf(OMe)4 (which has no bond to the surface), bonded to C and Hf", "atoms_like_it_with_itself": 3, "bond_lengths_ang": {"C": [1.39], "Hf": [1.93]}, "height_over_the_clean_face's_outermost_heavy_atom_ang": 3.5, "doubt": "With a hole in every cell the work function is under 2 eV, so the species probably draws too many electrons. In one such test, putting the holes twice as far apart cut those by 30%, and the line by 0.11 eV.", "binding_energy_eV": {"r²SCAN": 531.04, "RPBE": 531.03, "PBEsol": 531.12}, "shifts": [{"from": "free Hf(OMe)4's O bonded to C and Hf", "eV": {"r²SCAN": -0.84, "RPBE": -0.91, "PBEsol": -0.86}, "initial-state_part_in_r²SCAN_eV": 0.72, "final-state_part_in_r²SCAN_eV": -1.56}], "in_r²SCAN": {"bader_charge_without_and_with_the_hole_e": [-1.24, -0.71], "species'_gain_of_bader_electrons_with_the_hole": 0.22, "correction_for_the_hole's_images_already_included_eV": -0.22}}, {"line": "O 1s", "atom": "O3", "which_is": "O in Hf(OMe)4 (which has no bond to the surface), bonded to C and Hf", "atoms_like_it_with_itself": 1, "bond_lengths_ang": {"C": [1.39], "Hf": [1.9]}, "height_over_the_clean_face's_outermost_heavy_atom_ang": 5.9, "doubt": "With a hole in every cell the work function is under 2 eV, so the species probably draws too many electrons. In one such test, putting the holes twice as far apart cut those by 30%, and the line by 0.11 eV.", "binding_energy_eV": {"r²SCAN": 532.32, "RPBE": 532.27, "PBEsol": 532.34}, "shifts": [{"from": "free Hf(OMe)4's O bonded to C and Hf", "eV": {"r²SCAN": 0.44, "RPBE": 0.33, "PBEsol": 0.37}, "initial-state_part_in_r²SCAN_eV": 1.08, "final-state_part_in_r²SCAN_eV": -0.64}], "in_r²SCAN": {"bader_charge_without_and_with_the_hole_e": [-1.23, -0.7], "species'_gain_of_bader_electrons_with_the_hole": 0.4, "correction_for_the_hole's_images_already_included_eV": -0.35}}, {"line": "C 1s", "atom": "C4", "which_is": "C in Hf(OMe)4 (which has no bond to the surface), bonded to 3 H and O", "atoms_like_it_with_itself": 3, "bond_lengths_ang": {"H": [1.1, 1.1, 1.1], "O": [1.39]}, "height_over_the_clean_face's_outermost_heavy_atom_ang": 3.7, "doubt": "With a hole in every cell the work function is under 2 eV, so the species probably draws too many electrons. In one such test, putting the holes twice as far apart cut those by 30%, and the line by 0.11 eV.", "binding_energy_eV": {"r²SCAN": 285.97, "RPBE": 285.97, "PBEsol": 285.87}, "shifts": [{"from": "free Hf(OMe)4's C bonded to 3 H and O", "eV": {"r²SCAN": -1.0, "RPBE": -1.07, "PBEsol": -1.03}, "initial-state_part_in_r²SCAN_eV": 0.61, "final-state_part_in_r²SCAN_eV": -1.61}], "in_r²SCAN": {"bader_charge_without_and_with_the_hole_e": [0.59, -0.53], "species'_gain_of_bader_electrons_with_the_hole": 0.23, "correction_for_the_hole's_images_already_included_eV": -0.21}}, {"line": "C 1s", "atom": "C5", "which_is": "C in Hf(OMe)4 (which has no bond to the surface), bonded to 3 H and O", "atoms_like_it_with_itself": 1, "bond_lengths_ang": {"H": [1.09, 1.09, 1.09], "O": [1.39]}, "height_over_the_clean_face's_outermost_heavy_atom_ang": 7.3, "doubt": "With a hole in every cell the work function is under 2 eV, so the species probably draws too many electrons. In one such test, putting the holes twice as far apart cut those by 30%, and the line by 0.11 eV. The hole draws much of an electron from the slab, although its species has no bond to the surface. That state may be weak in a spectrum, whose main line would then lie higher.", "binding_energy_eV": {"r²SCAN": 287.55, "RPBE": 287.31, "PBEsol": 287.38}, "shifts": [{"from": "free Hf(OMe)4's C bonded to 3 H and O", "eV": {"r²SCAN": 0.57, "RPBE": 0.27, "PBEsol": 0.47}, "initial-state_part_in_r²SCAN_eV": 1.0, "final-state_part_in_r²SCAN_eV": -0.43}], "in_r²SCAN": {"bader_charge_without_and_with_the_hole_e": [0.63, -0.61], "species'_gain_of_bader_electrons_with_the_hole": 0.64, "correction_for_the_hole's_images_already_included_eV": -0.17}}], "agreement_of_the_functionals": {"shifts_whose_sign_they_agree_on": 5, "shifts_whose_sign_they_disagree_on": 0, "their_mean_span": "0.12 eV, or 18% of the shifts' mean size"}, "structure": {"about": "In Å, with z along the outward normal. The atoms with lines are numbered, and the rest of the species and the slab's nearest atoms follow.", "cell_ang": [[10.788, 0.0, 0.0], [-5.394, 9.343, 0.0], [0.0, 0.0, 25.0]], "atoms": ["Hf1 0.00 0.00 0.00", "O2 0.00 -1.86 -0.52", "O3 0.00 0.02 1.90", "C4 -2.80 1.61 -0.32", "C5 0.00 0.00 3.29", "H 0.90 0.49 3.68", "H -0.88 0.53 3.68", "H -0.03 -1.02 3.67", "C 2.80 1.62 -0.33", "O 1.61 0.92 -0.54", "H 3.64 1.09 -0.78", "H 2.75 2.62 -0.79", "H 3.00 1.75 0.74", "O -1.61 0.93 -0.54", "H -3.64 1.08 -0.78", "H -2.76 2.61 -0.78", "H -3.01 1.73 0.75", "C -0.01 -3.24 -0.32", "H -0.89 -3.69 -0.79", "H 0.88 -3.70 -0.78", "H -0.02 -3.49 0.75", "H 4.06 2.35 -2.96", "H -4.05 2.35 -2.96", "H -5.39 4.67 -2.96", "H 1.35 2.36 -2.95", "H 4.03 7.00 -2.95", "H 8.08 -0.01 -2.95", "H 2.72 -0.01 -2.95", "H -4.03 7.00 -2.95", "H -1.34 2.36 -2.95", "H 0.00 0.00 -2.95", "H 2.70 4.68 -2.95", "H 5.40 0.00 -2.95", "H -2.69 4.68 -2.95", "Ru 2.70 3.12 -3.99", "Ru 4.04 5.46 -3.99", "Ru 6.74 0.78 -3.99", "Ru 4.05 0.78 -3.99", "Ru -4.04 5.46 -3.99", "Ru -2.70 3.12 -3.99", "Ru -1.35 0.78 -3.98", "Ru 1.35 0.79 -3.98", "Ru 0.00 -1.55 -3.98"]}, "run_times": ["the ground state of a slab in VASP, in PBEsol and then RPBE and then r²SCAN (101 atoms): 2,577 s on 16 vCPUs (Intel Xeon).", "a core hole of a slab in VASP, in PBEsol and then RPBE and then r²SCAN, 5 runs (101 atoms): 1,919 to 12,468 s each on 16 vCPUs (AMD EPYC, Intel Xeon)."]}